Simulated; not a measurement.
{"formula": "MgFeAl6Si2O12(BO3)2", "space_group": "Pmc2_1", "property": "Bader charges", "method": {"name": "r²SCAN+U (U = 2.5 eV on Fe), with Bader's analysis of the density", "program": "our DFT code", "known_error": "In our tests on over 100 crystals, our DFT code's and VASP's mean charges of an element differed by 0.01 e in the median, and by about 0.3 e at most, in perchlorates, where our DFT code's match a calculation with all the electrons."}, "notes": ["Sites are numbered by element in the order of the structure's list, and are given only where an element's atoms differ by 0.05 e or more.", "A Bader charge is not an oxidation state: in a salt it's usually smaller, and in an alloy it also counts how the atoms share the space.", "Our own script averages the atoms' charges, and gives any maximum of the density on a bond between two like atoms of a non-metal or metalloid to those atoms.", "The remaining notes are on the crystal's structure and ground state.", "In our tests on oxides, the gap in r²SCAN with a U missed measured ones by 0.5 eV on average, and was about as often too wide as too narrow.", "r²SCAN+U can choose the wrong magnetic order, or give one to a crystal that really has none."], "values": {"mean_charges_e": {"Mg": 1.77, "Fe": 1.49, "Al": 2.59, "Si": 3.33, "B": 2.43, "O": -1.69}, "charges_of_unlike_sites_e": {"O1": -1.71, "O2": -1.71, "O3": -1.71, "O4": -1.7, "O5": -1.68, "O6": -1.68, "O7": -1.7, "O8": -1.66, "O9": -1.68, "O10": -1.65, "O11": -1.69, "O12": -1.64, "O13": -1.7, "O14": -1.69}, "mean_basin_volumes_Å3": {"Mg": 5.0, "Fe": 11.5, "Al": 3.3, "Si": 2.8, "B": 1.6, "O": 15.1}}, "structure": {"cell": {"a": 5.756, "b": 10.359, "c": 11.04}, "sites": [["Mg", "2a", 0, 0.1565, -0.0002], ["Fe", "2b", 0.5, 0.3495, 0.4372], ["Al", "2a", 0, 0.0243, 0.7718], ["Al", "2b", 0.5, 0.4771, 0.6683], ["Al", "4c", 0.2497, 0.248, 0.2184], ["Al", "4c", 0.2495, 0.251, 0.72], ["Si", "2a", 0, 0.1828, 0.4562], ["Si", "2b", 0.5, 0.3132, 0.9832], ["B", "2a", 0, 0.5005, 0.7209], ["B", "2b", 0.5, 0.0025, 0.7185], ["O", "2a", 0, 0.0244, 0.4311], ["O", "2a", 0, 0.1298, 0.1964], ["O", "2a", 0, 0.2039, 0.8192], ["O", "2a", 0, 0.2254, 0.5986], ["O", "2a", 0, 0.3697, 0.2158], ["O", "2b", 0.5, 0.1272, 0.2213], ["O", "2b", 0.5, 0.2756, 0.8402], ["O", "2b", 0.5, 0.2981, 0.6226], ["O", "2b", 0.5, 0.3661, 0.2376], ["O", "2b", 0.5, 0.4714, 0.0099], ["O", "4c", 0.2048, 0.4321, 0.7222], ["O", "4c", 0.2278, 0.2393, 0.3883], ["O", "4c", 0.2717, 0.255, 0.0482], ["O", "4c", 0.2949, 0.0705, 0.7183]], "relaxed_in": "r²SCAN+U (U = 2.5 eV on Fe)", "starting_structure": "a calculated one from the Materials Project"}, "ground_state": {"method": "r²SCAN+U", "program": "our DFT code", "energy_above_hull_meV_per_atom": 0, "magnetic_order": "antiferromagnetic"}, "notes_on_the_results": {"notes": ["The basins leave out 4% of the cell, where the density is under 0.001 electrons per bohr³."]}, "run_times": {"this_property": ["Our DFT code, r²SCAN+U single point with Bader charges (120 atoms, 36 k-points, spin-polarised): 6.5 min on 16 vCPUs (AMD EPYC)."]}}